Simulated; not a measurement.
{"formula": "TiAl2", "space_group": "Cmmm", "property": "lattice thermal conductivity", "of": {"temperature_K": 600}, "method": {"name": "the phonons' Boltzmann equation with three-phonon, four-phonon and isotope scattering but none by electrons, and wave-like tunnelling between branches, on forces from r²SCAN", "program": "The DFT code, phono3py 4.13 and FourPhonon 1.3, with our own scripts for the force constants", "known_error": "In our test on six metals, against the lattice's part in published calculations that have the electrons' scattering, three came within 15% and three were about 2 to 4 times too high, and four carbides and nitrides that we checked for their high values were 4 to 9 times too high."}, "notes": ["The conductivity is a mean over directions, for the perfect lattice as it is at 0 K, whether or not that survives to this temperature.", "The force constants were fitted to the forces in 156 randomly displaced supercells, without the long-range forces of Born charges, which need a gap.", "In r²SCAN the crystal has no gap, or one of under 0.1 eV. Heat that electrons carry, which is most of a good metal's, is left out, and so is their scattering of phonons. In our test, InAs, InSb and black phosphorus, whose calculated gaps are under 0.1 eV, came within 13% of their measured conductivities. Cu, TiC and θ-TaN came within 15% of the lattice's part in published calculations that have that scattering, but W was 4 times as high. Al was about 2 to 3.5 times as high as published even without it.", "The strongest bonds set the cubic forces' share, which says little of a loosely held atom.", "The carriers' medians are weighted by the heat that each mode carries, and that of the free path needn't be the product of the other two. These medians follow whichever modes still carry the heat, so more scattering can raise them.", "Branches are counted from the lowest at each wavevector.", "The phonons' mesh has 1,950 wavevectors, and a listed mode's share of the heat is that of all its equivalent wavevectors together. The modes nearest Γ also stand for the longer waves that the mesh misses, so their shares, and those of the lowest frequencies, depend on the mesh. The four-phonon rates are sampled at random, so the lifetime and share of a mode that is scattered mostly that way can be far off.", "Tunnelling between branches is in the conductivity, and is left out of the shares of the heat and of the medians. Tunnelling isn't calculated again for any figure in grains, with one isotope or without four-phonon scattering.", "The grains' walls are taken to scatter every phonon.", "The heat capacity and the diffusivity too are the vibrations' alone.", "The supercells' electrons are smeared by 0.2 eV, which weakens any anomaly that comes from the Fermi surface.", "Wavevectors q are in the reciprocal axes of the conventional cell."], "structure": {"cell": {"a": 3.915, "b": 12.065, "c": 3.992}, "sites": [["Ti", "4i", 0, 0.3436, 0], ["Al", "2a", 0, 0, 0], ["Al", "2c", 0.5, 0, 0.5], ["Al", "4j", 0, 0.1725, 0.5]], "relaxed_in": "r²SCAN", "starting_structure": "a measured one from the Crystallography Open Database"}, "values": {"conductivity_W_per_m_K": 12, "conductivity_by_axis_W_per_m_K": {"a": 13, "b": 11, "c": 13}, "isotopically_pure_conductivity_W_per_m_K": 13, "conductivity_in_100_nm_grains_W_per_m_K": 10, "lattice_thermal_diffusivity_mm2_per_s": 4.8, "isochoric_heat_capacity_MJ_per_m3_K": 2.54, "heat_carriers": {"median_free_path_nm": 12, "median_speed_km_per_s": 3.6, "median_lifetime_ps": 4.1, "percent_of_heat_capacity_that_carries_half_the_heat": 6.3}, "frequency_below_which_heat_is_carried_cm-1": {"50%": 176, "90%": 274}, "percent_of_heat_by_frequency_cm-1": {"0 to 50": 9, "50 to 100": 12, "100 to 150": 17, "150 to 200": 25, "200 to 250": 22, "250 to 300": 10, "over 300": 5}, "percent_of_heat_by_branch": {"1": 17, "2": 15, "3": 26, "4": 9, "5": 8, "6": 4, "7 to 18": 21}, "modes_that_carry_the_most_heat": [{"branch": 3, "at": "q = (0, 1/5, 0)", "equivalent_wavevectors": 2, "frequency_cm-1": 43, "speed_km_per_s": 7.7, "lifetime_ps": 35, "percent_of_heat": 1.4}, {"branch": 3, "at": "q = (1/15, 0, 0)", "equivalent_wavevectors": 2, "frequency_cm-1": 44, "speed_km_per_s": 7.6, "lifetime_ps": 32, "percent_of_heat": 1.3}, {"branch": 3, "at": "q = (0, 0, 1/13)", "equivalent_wavevectors": 2, "frequency_cm-1": 48, "speed_km_per_s": 7.4, "lifetime_ps": 27, "percent_of_heat": 1.2}, {"branch": 3, "at": "q = (1/15, 1/5, 0)", "equivalent_wavevectors": 4, "frequency_cm-1": 63, "speed_km_per_s": 7.8, "lifetime_ps": 11, "percent_of_heat": 0.8}, {"branch": 3, "at": "q = (1/15, 1/5, 1/13)", "equivalent_wavevectors": 8, "frequency_cm-1": 85, "speed_km_per_s": 8.1, "lifetime_ps": 5.0, "percent_of_heat": 0.7}, {"branch": 3, "at": "q = (0, 1/5, 1/13)", "equivalent_wavevectors": 4, "frequency_cm-1": 70, "speed_km_per_s": 8.1, "lifetime_ps": 7.6, "percent_of_heat": 0.6}, {"branch": 1, "at": "q = (1/15, 1/5, 0)", "equivalent_wavevectors": 4, "frequency_cm-1": 36, "speed_km_per_s": 4.5, "lifetime_ps": 26, "percent_of_heat": 0.6}, {"branch": 1, "at": "q = (0, 1/5, 1/13)", "equivalent_wavevectors": 4, "frequency_cm-1": 37, "speed_km_per_s": 4.3, "lifetime_ps": 25, "percent_of_heat": 0.6}], "heat_capacity_weighted_anharmonic_linewidth_percent_of_frequency": 0.8, "cubic_forces_at_classical_thermal_displacements_percent_of_harmonic": 17, "four_phonon_percent_of_heat_carrying_phonons_scattering": 17, "tunnelling_percent_of_conductivity": 3}, "ground_state": {"method": "r²SCAN", "program": "dft", "energy_above_hull_meV_per_atom": 0, "magnetic_order": "none"}, "notes_on_the_results": {"notes": ["The conductivity would be 31% higher without four-phonon scattering, and 3% lower in the relaxation-time approximation.", "Our own correction for the longest sound waves, which phono3py's mesh samples poorly, gives 5% of the conductivity.", "A separate calculation of its harmonic spectrum, by frozen waves, found no imaginary mode at its own wavevectors."]}, "run_times": {"this_property": ["Drawing of randomly displaced supercells: 1 s on 4 vCPUs (AMD EPYC).", "r²SCAN single point, 126 runs: from 5 s (24 atoms, 36 k-points) to 41 s (30 atoms, 108 k-points) on 16 vCPUs, summing to 30 min.", "r²SCAN single point, 34 runs (18 atoms): from 21 s to 67 s (both of those: 60 k-points) on 4 vCPUs (Intel Xeon), summing to 21 min.", "phono3py and FourPhonon, phonon Boltzmann transport with three-phonon scattering and randomly sampled four-phonon processes, after a fit of force constants to given forces (6 atoms, 1,950 three-phonon q-points): 4.4 min on 16 vCPUs (AMD EPYC).", "Together these used 11 vCPU-hours."]}}